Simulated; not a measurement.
{"formula": "NaCl3", "space_group": "Pm-3n", "property": "electric field gradients and quadrupole couplings", "method": {"name": "r²SCAN", "program": "dft", "known_error": "In our tests on 74 crystals, none a known magnet or with a U, 83 quadrupole couplings lay typically 10% from the measured ones, but small ones can be far off, and in four salts with nearly degenerate d orbitals Fe's Mössbauer splittings were mostly 1.6 to 3 times too large."}, "notes": ["The gradients are for atoms at rest. Vzz is the tensor's principal value of largest size. A coupling is the size of eQVzz/h, for the isotope's tabulated quadrupole moment Q (Stone, IAEA, INDC(NDS)-0833, 2021).", "The remaining notes are on the crystal's structure and ground state.", "A real form can lie above another if it is made at high pressure or temperature. DFT can also misrank two forms, as r²SCAN puts rutile above anatase, and hcp Co above bcc.", "Without a U, r²SCAN can turn an insulating oxide or halide with moments into a metal.", "r²SCAN can give a metal moments that are too large, or that the real one lacks, and can choose the wrong order."], "caution": "Some of these results are doubtful; see the notes after them.", "structure": {"cell": {"a": 5.461}, "sites": [["Na", "2a", 0, 0, 0], ["Cl", "6c", 0.25, 0, 0.5]], "relaxed_in": "r²SCAN", "starting_structure": "a calculated one from the Materials Project"}, "values": {"sites": {"Na": {"Vzz_1e21_V_per_m2": 0.0}, "Cl": {"Vzz_1e21_V_per_m2": 39.0, "asymmetry": 0.0, "Vzz_axis": "along ⟨100⟩ (towards a neighbouring Cl)", "isotope": "35Cl", "quadrupole_coupling_size_MHz": 77.0, "highest_NQR_line_MHz": 38.5}}}, "ground_state": {"method": "r²SCAN", "program": "dft", "energy_above_hull_meV_per_atom": 325, "magnetic_order": "ferromagnetic", "kind_of_order_is_decided_in_this_method": false}, "notes_on_the_results": {"notes": ["The run for the nuclei lost most of the crystal's weak moments, so its values aren't those of the magnetic state.", "Among the atoms of Cl, Vzz lies along 3 different directions.", "By Löwdin's projections, Cl's p orbital along the axis of Vzz holds 1.35 electrons, and the two across it 1.96 each on average. These counts move charge from anions to cations, so they compare only between sites with like neighbours, and to about 0.03 electron. In our tests such counts followed large changes of a gradient, but not always those of about 10%.", "The remaining notes are on the crystal's structure and ground state.", "Another structure of this formula, one from OQMD in space group R-3m, lies 265 meV per atom below the crystal.", "The magnetic order is undecided, since the lowest states are too close to rank with confidence."]}, "run_times": {"this_property": ["r²SCAN single point with electric field gradients (8 atoms, 2,916 k-points, spin-polarised): 29 s on 16 vCPUs (Intel Xeon).", "r²SCAN single point with electric field gradients (8 atoms, 1,372 k-points, spin-polarised): 39 s on 4 vCPUs (Intel Xeon).", "r²SCAN single point (8 atoms, 9×9×9 k-mesh, spin-polarised): 27 s on 4 vCPUs (Intel Xeon).", "Together these used 12 vCPU-minutes."]}}